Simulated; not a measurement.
{"formula": "SrMgSnSe4", "space_group": "Fdd2", "property": "relaxed structure and ground state", "method": {"name": "r²SCAN", "program": "dft", "spin_orbit_shift_from": {"band gap": "r²SCAN+SOC", "formation energy": "r²SCAN+SOC"}, "in_general": "The crystal is relaxed with density functional theory in a plane-wave PAW code, using r²SCAN, a meta-GGA functional, with spin. DFT starts from a learned potential's guess (PET-MAD or PET-OMat) where that lies near the starting structure, and from the starting structure too where the guess goes far. A few collinear magnetic orders are tried wherever a moment survives, and the relaxation keeps the starting symmetry unless such an order lowers it. All this is at 0 K, for perfectly ordered crystals, without zero-point energy, spin–orbit coupling, a Hubbard U or long-range dispersion forces."}, "structure": {"cell": {"a": 21.968, "b": 22.122, "c": 13.489}, "sites": [["Sr", "8a", 0, 0, 0], ["Sr", "8a", 0, 0, 0.496], ["Sr", "16b", 0.0019, 0.2472, 0.9976], ["Mg", "16b", 0.0731, 0.3745, 0.2828], ["Mg", "16b", 0.1122, 0.3763, 0.7499], ["Sn", "16b", 0.0697, 0.1251, 0.2069], ["Sn", "16b", 0.1147, 0.1247, 0.7468], ["Se", "16b", 0.0316, 0.1232, 0.8751], ["Se", "16b", 0.0319, 0.3759, 0.615], ["Se", "16b", 0.0383, 0.3742, 0.102], ["Se", "16b", 0.0402, 0.1268, 0.3875], ["Se", "16b", 0.1232, 0.2138, 0.6283], ["Se", "16b", 0.1236, 0.0373, 0.6249], ["Se", "16b", 0.1242, 0.0358, 0.1286], ["Se", "16b", 0.1241, 0.2135, 0.1256]], "relaxed_in": "r²SCAN", "starting_structure": "a measured one from the Crystallography Open Database", "before_relaxation": {"space_group": "Fdd2", "cell": {"a": 21.76, "b": 21.858, "c": 13.406}, "sites": [["Sr", "8a", 0, 0, 0], ["Sr", "8a", 0, 0, 0.4958], ["Sr", "16b", 0.002, 0.2473, 0.9963], ["Mg", "16b", 0.0738, 0.3746, 0.2809], ["Mg", "16b", 0.1118, 0.3765, 0.7493], ["Sn", "16b", 0.0693, 0.1251, 0.2063], ["Sn", "16b", 0.1148, 0.1246, 0.7467], ["Se", "16b", 0.0317, 0.1232, 0.875], ["Se", "16b", 0.0323, 0.3758, 0.614], ["Se", "16b", 0.0377, 0.3743, 0.1014], ["Se", "16b", 0.0395, 0.1267, 0.3861], ["Se", "16b", 0.1225, 0.2146, 0.6289], ["Se", "16b", 0.1234, 0.037, 0.6249], ["Se", "16b", 0.1241, 0.0352, 0.1288], ["Se", "16b", 0.1236, 0.2144, 0.1262]]}}, "values": {"volume_Å3_per_atom": 29.27, "density_g_per_cm3": 4.43, "formation_energy_eV_per_atom": -1.291, "cohesive_energy_eV_per_atom": 3.7, "band_gap_eV": 2.42, "least_direct_gap_eV": 2.42, "formation_energy_with_spin_orbit_eV_per_atom": -1.289, "band_gap_with_spin_orbit_eV": 2.33, "magnetic_order": "none"}, "measured": ["Measured at an unlisted temperature: a = 21.760 Å, b = 21.858 Å and c = 13.406 Å (Assoud et al., Chemistry of Materials, 2004; COD 4000405). The relaxed volume is 2.8% larger. In the measured cell, the relaxed fractional coordinates put every atom within 0.03 Å of its measured place."], "notes_on_the_results": {"notes": ["Relaxed SrMgSnSe₄: space group Fdd2, 56 atoms in the primitive cell, 29.27 Å³ per atom, 4.43 g/cm³", "Neighbours: Sr1, Sr2 and Sr3 have 8 Se at 3.23 to 3.38 Å. Mg1 and Mg2 have 4 Se at 2.53 to 2.63 Å [MgSe₄, with angles of 97 to 127°]. Sn1 and Sn2 have 4 Se at 2.52 to 2.56 Å [SnSe₄, with angles of 100 to 122°]. Se1, Se2, Se3, Se4, Se5, Se6, Se7 and Se8 have 1 Sn at 2.52 to 2.56 Å, 1 Mg at 2.53 to 2.63 Å and 2 Sr at 3.23 to 3.38 Å. The shortest Mg–Sn distance is 3.33 Å.", "Formation energy: −1.291 eV per atom, from fcc Sr (space group Fm-3m, ferromagnetic in r²SCAN, unlike the real metal; the moments lower it by about 8 meV per atom), hcp Mg (space group P6_3/mmc), grey Sn (space group Fd-3m) and trigonal Se (space group P3_121).", "Magnetism: no moments survive from a start with parallel spins.", "Band gap (r²SCAN): 2.42 eV, direct, at Γ.", "Band gap in r²SCAN, with spin–orbit coupling: 2.33 eV, against 2.42 eV without it. With it the gap is direct, or nearly so.", "In r²SCAN the coupling raises the formation energy by 0.002 eV per atom, to −1.289."]}, "run_times": {"this_calculation": ["The learned potential PET-MAD, first guess at the structure, which DFT may not use (56 atoms): 12 s on 4 vCPUs (Intel Xeon).", "r²SCAN single point, 2 runs (56 atoms): 65 s (9 k-points, spin-polarised) and 1.8 min (3×3×3 k-mesh) on 16 vCPUs.", "r²SCAN single point (56 atoms, 4 k-points): 35 s on 4 vCPUs (AMD EPYC).", "r²SCAN relaxation (56 atoms, 9 k-points, 5 steps): 45 s on 16 vCPUs (AMD EPYC).", "r²SCAN single point with band energies, 2 runs (56 atoms, 9 k-points): 50 s (bands at 12 k-points) and 71 s (bands at 14 k-points) on 16 vCPUs (AMD EPYC).", "r²SCAN+SOC single point with band energies (56 atoms, 4 k-points, bands at 9 k-points): 6.3 min on 16 vCPUs (AMD EPYC).", "Together these used 3.2 vCPU-hours."]}}